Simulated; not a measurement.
{"formula": "Tl4GeS4", "space_group": "Cc", "property": "large polarons", "method": {"name": "r²SCAN+rVV10, by Fröhlich's model and Feynman's solution of it, from the band masses, the Born charges and the vibrations at Γ, with the response to a field in r²SCAN", "program": "dft", "known_error": "In our tests on six simple semiconductors and halides, the electrons' coupling lay within 20% of the value that follows from measurements in five (listed by Devreese, arXiv:cond-mat/0004497) and was half of it in CuCl (whose measured phonon we took from memory), and holes, edges of d or f bands and compounds of Pb, Bi or Po weren't tested."}, "notes": ["Spin–orbit coupling is left out. Where an edge is made of the levels of Tl, other than s levels, it can change that carrier's mass severalfold, and the other values change with the mass.", "Masses are in electron masses, at the polar phonons' energy from each band edge, and α is the Fröhlich coupling. The model leaves out short-range forces, which can trap a carrier whatever its α.", "Here k is in the reciprocal vectors of the cell that is given.", "The remaining notes are on the crystal's structure and ground state.", "The gap in r²SCAN+rVV10 is typically 20 to 30% too narrow, by our tests.", "With spin–orbit coupling a gap in r²SCAN+rVV10 is usually too narrow, so it needn't be nearer the real one than the gap without."], "caution": "Some of these results are doubtful; see the notes after them.", "values": {"electron_frohlich_coupling": null, "electron_polaron_binding_meV": null, "electron_polaron_mass_m_e": null, "hole_frohlich_coupling": null, "hole_polaron_binding_meV": null, "hole_polaron_mass_m_e": null, "mean_longitudinal_polar_phonon_meV": null}, "structure": {"cell": {"a": 12.585, "b": 11.177, "c": 7.548, "beta": 112.21}, "sites": [["Tl", "4a", 0, 0.007, 0], ["Tl", "4a", 0.0919, 0.2939, 0.9849], ["Tl", "4a", 0.1627, 0.3714, 0.5048], ["Tl", "4a", 0.2978, 0.1136, 0.4102], ["Ge", "4a", 0.3719, 0.2121, 0.9559], ["S", "4a", 0.2009, 0.1444, 0.7662], ["S", "4a", 0.3459, 0.3602, 0.1311], ["S", "4a", 0.4582, 0.2812, 0.7704], ["S", "4a", 0.4701, 0.0606, 0.1367]], "relaxed_in": "r²SCAN+rVV10", "starting_structure": "a measured one from the Crystallography Open Database"}, "ground_state": {"method": "r²SCAN+rVV10", "program": "dft", "energy_above_hull_meV_per_atom": 0, "magnetic_order": "none"}, "notes_on_the_results": {"notes": ["A polar vibration is so soft that the coupling depends on small errors in the forces. The lowest polar one lies at 18 cm⁻¹, and its kinetic energy is 86% Tl and 11% S. Adding (2.5 meV)² to the square of each vibration's energy changes the coupling by more than our limit of 8%.", "ε∞ is 7.69 and ε₀ is 28.3, and 1/ε∞ − 1/ε₀, as a mean over directions, is 0.0940. The longitudinal polar modes that screen most lie between 4 and 48 meV. One mean stands for them only roughly. Of all this, only ε∞ counts as a value.", "Electrons, at a point near k = (0.38, 0, −0.34): the conductivity mass is 0.57, and α uses ⟨√m⟩² = 0.59. Summed over the polar modes, α is 2.21, and with a mean phonon of 17 meV the length √(ħ/2mω) is 19.7 Å. The polaron is bound by 38.2 meV, and its mass is 0.89. None of these numbers for the electrons counts as a value, since they rest on that soft vibration.", "Holes, at the zone-boundary point k = (1, 0, 0): the conductivity mass is 0.73, and α uses ⟨√m⟩² = 3.0. Summed over the polar modes, α is 5.19, and with a mean phonon of 16 meV the length √(ħ/2mω) is 8.8 Å. The polaron is bound by 92.1 meV, and its mass is 3.2. By direction and band, the masses run from about 0.54 to 22 or more, so one mass stands for them only roughly. None of these numbers for the holes counts as a value, since they rest on that soft vibration, and since in some directions their band turns back short of the energy at which its mass is fitted, which can make the conductivity mass several times too light, and since in r²SCAN+rVV10 another valley at a point near k = (0.52, 0.29, 0.07), or a flat stretch of the band, lies within 0.05 eV of their edge, and the model leaves that out.", "The lowest vibration at Γ, at 18 cm⁻¹, is too near zero to tell whether the crystal would distort."]}, "run_times": {"this_property": ["r²SCAN+rVV10 finite-difference Γ-point phonons with their ground state (18 atoms, 36 k-points): 7.0 min on 16 vCPUs (Intel Xeon).", "r²SCAN DFPT permittivity and Born charges with their ground state (18 atoms, 36 k-points, further k-points of its own for the field's response): 29 s on 16 vCPUs (AMD EPYC).", "r²SCAN+rVV10 single point with band energies, 4 runs (18 atoms, 24 k-points): from 7 s (bands at 15 k-points) to 1.7 min (bands at 197 k-points) on 16 vCPUs, summing to 3.0 min.", "r²SCAN+rVV10 single point with band energies (18 atoms, 24 k-points, bands at 1 k-point): 20 s on 4 vCPUs (Intel Xeon).", "Together these used 2.8 vCPU-hours."]}}